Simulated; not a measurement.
{"series": "on hydroxylated α-Al₂O₃(0001), with 15.3 bridging OH per nm²: first a precursor of Si binds at O–H and loses Cl as HCl; and in this step the grafted group loses Cl as HCl to another O–H", "what_changes": "the rest of the precursor", "about": "These values are gathered from the members' own records, and the series may have further members that aren't given here. A pair of members is compared in the methods that have both. The methods disagree on it if two put it in opposite orders, each by more than any stated margin, and it's otherwise too close to tell if one is within that margin. Signs are counted likewise. A percentage is null where the mean size is within the margin. Agreement between methods doesn't show that they're right.", "quantities": [{"quantity": "the barrier from the lowest earlier minimum on the surface to the saddle, in eV", "methods_and_checks": ["Plane-wave PAW DFT on slabs in the DFT code, with no zero-point terms. A learned potential proposed the structures, r²SCAN+rVV10 converged them, and any other method is a single point on those. This sort of step missed our check against measurements. Against 4 measured apparent activation energies, of silanes with silica's OH and of water with Al–CH₃, with zero-point terms added, r²SCAN+rVV10 was off by 0.27 eV on average (31% of their mean size), and too low in 2. On the same structures the error was 0.26 eV (30%) in HSE06-D3(BJ), 0.28 eV (33%) in rev-vdW-DF2, 0.48 eV (56%) in RPBE. Of 5 differences over 0.3 eV between those cases, r²SCAN+rVV10 had the right sign in 3, and was off by 0.45 eV (55%) on average. One reference was measured in supercritical CO₂, and one is our slope through two measured rates. No barrier of a metal precursor, or on a nitride, was checked. As a rough test of energies, one molecule's ligand exchanges in r²SCAN+rVV10 released this share of a whole cycle's measured heat, which includes the film's condensation: 72% for Al₂O₃. RPBE has no dispersion term, so can put a state that dispersion binds, as it does a large adsorbed molecule, far too high. The methods' agreement is therefore also counted without it."], "members": [{"member": "SiCl₄", "r²SCAN+rVV10": 0.65, "HSE06-D3(BJ)": 0.61, "rev-vdW-DF2": 0.58, "RPBE": 0.88, "ωB97M-V": 0.76}, {"member": "SiHCl₃", "r²SCAN+rVV10": 0.48, "HSE06-D3(BJ)": 0.42, "rev-vdW-DF2": 0.44, "RPBE": 0.53, "ωB97M-V": 0.49}, {"member": "SiH₂Cl₂", "r²SCAN+rVV10": 0.52, "HSE06-D3(BJ)": 0.47, "rev-vdW-DF2": 0.5, "RPBE": 0.62, "ωB97M-V": 0.57}, {"member": "Si₂Cl₆", "note": "Only a part of the step has a saddle."}], "agreement": {"margin": 0.03, "all methods but RPBE": {"on_each_member's_sign": {"agree": 3, "disagree": 0}, "on_each_pair's_order": {"agree": 3, "disagree": 0}}, "all methods": {"on_each_member's_sign": {"agree": 3, "disagree": 0}, "on_each_pair's_order": {"agree": 3, "disagree": 0}}, "HSE06-D3(BJ) against r²SCAN+rVV10": {"on_each_member's_sign": {"agree": 3, "disagree": 0}, "on_each_pair's_order": {"agree": 3, "disagree": 0}, "mean_difference": -0.05, "mean_absolute_difference_as_percent_of_the_mean_size": 9.1, "mean_absolute_difference_in_changes_between_members_as_percent_of_their_mean_size": 11.8}, "rev-vdW-DF2 against r²SCAN+rVV10": {"on_each_member's_sign": {"agree": 3, "disagree": 0}, "on_each_pair's_order": {"agree": 3, "disagree": 0}, "mean_difference": -0.0433, "mean_absolute_difference_as_percent_of_the_mean_size": 7.9, "mean_absolute_difference_in_changes_between_members_as_percent_of_their_mean_size": 29.4}, "ωB97M-V against r²SCAN+rVV10": {"on_each_member's_sign": {"agree": 3, "disagree": 0}, "on_each_pair's_order": {"agree": 3, "disagree": 0}, "mean_difference": 0.0567, "mean_absolute_difference_as_percent_of_the_mean_size": 10.3, "mean_absolute_difference_in_changes_between_members_as_percent_of_their_mean_size": 58.8}, "RPBE against r²SCAN+rVV10": {"on_each_member's_sign": {"agree": 3, "disagree": 0}, "on_each_pair's_order": {"agree": 3, "disagree": 0}, "mean_difference": 0.127, "mean_absolute_difference_as_percent_of_the_mean_size": 23.0, "mean_absolute_difference_in_changes_between_members_as_percent_of_their_mean_size": 105.9}}}, {"quantity": "the largest rise on the whole way from the reactants to the products, any desorption included, in eV", "methods_and_checks": ["Plane-wave PAW DFT on slabs in the DFT code, with no zero-point terms. A learned potential proposed the structures, r²SCAN+rVV10 converged them, and any other method is a single point on those. This sort of step missed our check against measurements. Against 4 measured apparent activation energies, of silanes with silica's OH and of water with Al–CH₃, with zero-point terms added, r²SCAN+rVV10 was off by 0.27 eV on average (31% of their mean size), and too low in 2. On the same structures the error was 0.26 eV (30%) in HSE06-D3(BJ), 0.28 eV (33%) in rev-vdW-DF2, 0.48 eV (56%) in RPBE. Of 5 differences over 0.3 eV between those cases, r²SCAN+rVV10 had the right sign in 3, and was off by 0.45 eV (55%) on average. One reference was measured in supercritical CO₂, and one is our slope through two measured rates. No barrier of a metal precursor, or on a nitride, was checked. As a rough test of energies, one molecule's ligand exchanges in r²SCAN+rVV10 released this share of a whole cycle's measured heat, which includes the film's condensation: 72% for Al₂O₃. RPBE has no dispersion term, so can put a state that dispersion binds, as it does a large adsorbed molecule, far too high. The methods' agreement is therefore also counted without it."], "members": [{"member": "SiCl₄", "r²SCAN+rVV10": 0.91, "HSE06-D3(BJ)": 0.84, "rev-vdW-DF2": 0.8, "RPBE": 0.88, "ωB97M-V": 0.88}, {"member": "SiHCl₃", "r²SCAN+rVV10": 0.64, "HSE06-D3(BJ)": 0.61, "rev-vdW-DF2": 0.55, "RPBE": 0.53, "ωB97M-V": 0.59}, {"member": "SiH₂Cl₂", "r²SCAN+rVV10": 0.82, "HSE06-D3(BJ)": 0.8, "rev-vdW-DF2": 0.73, "RPBE": 0.62, "ωB97M-V": 0.77}, {"member": "Si₂Cl₆", "note": "Its own record lists a doubt.", "r²SCAN+rVV10": 0.95, "HSE06-D3(BJ)": 0.99, "rev-vdW-DF2": 0.88, "RPBE": 0.37, "ωB97M-V": 0.9}], "agreement": {"margin": 0.03, "all methods but RPBE": {"on_each_member's_sign": {"agree": 4, "disagree": 0}, "on_each_pair's_order": {"agree": 5, "disagree": 0, "too_close_to_tell": 1}}, "all methods": {"on_each_member's_sign": {"agree": 4, "disagree": 0}, "on_each_pair's_order": {"agree": 3, "disagree": 3}}, "HSE06-D3(BJ) against r²SCAN+rVV10": {"on_each_member's_sign": {"agree": 4, "disagree": 0}, "on_each_pair's_order": {"agree": 6, "disagree": 0}, "mean_difference": -0.02, "mean_absolute_difference_as_percent_of_the_mean_size": 4.8, "mean_absolute_difference_in_changes_between_members_as_percent_of_their_mean_size": 33.3}, "rev-vdW-DF2 against r²SCAN+rVV10": {"on_each_member's_sign": {"agree": 4, "disagree": 0}, "on_each_pair's_order": {"agree": 6, "disagree": 0}, "mean_difference": -0.09, "mean_absolute_difference_as_percent_of_the_mean_size": 10.8, "mean_absolute_difference_in_changes_between_members_as_percent_of_their_mean_size": 11.8}, "ωB97M-V against r²SCAN+rVV10": {"on_each_member's_sign": {"agree": 4, "disagree": 0}, "on_each_pair's_order": {"agree": 5, "disagree": 0, "too_close_to_tell": 1}, "mean_difference": -0.045, "mean_absolute_difference_as_percent_of_the_mean_size": 5.4, "mean_absolute_difference_in_changes_between_members_as_percent_of_their_mean_size": 5.9}, "RPBE against r²SCAN+rVV10": {"on_each_member's_sign": {"agree": 4, "disagree": 0}, "on_each_pair's_order": {"agree": 3, "disagree": 3}, "mean_difference": -0.23, "mean_absolute_difference_as_percent_of_the_mean_size": 27.7, "mean_absolute_difference_in_changes_between_members_as_percent_of_their_mean_size": 170.6}}}, {"quantity": "the reaction energy, in eV", "methods_and_checks": ["Plane-wave PAW DFT on slabs in the DFT code, with no zero-point terms. A learned potential proposed the structures, r²SCAN+rVV10 converged them, and any other method is a single point on those. This sort of step missed our check against measurements. Against 4 measured apparent activation energies, of silanes with silica's OH and of water with Al–CH₃, with zero-point terms added, r²SCAN+rVV10 was off by 0.27 eV on average (31% of their mean size), and too low in 2. On the same structures the error was 0.26 eV (30%) in HSE06-D3(BJ), 0.28 eV (33%) in rev-vdW-DF2, 0.48 eV (56%) in RPBE. Of 5 differences over 0.3 eV between those cases, r²SCAN+rVV10 had the right sign in 3, and was off by 0.45 eV (55%) on average. One reference was measured in supercritical CO₂, and one is our slope through two measured rates. No barrier of a metal precursor, or on a nitride, was checked. As a rough test of energies, one molecule's ligand exchanges in r²SCAN+rVV10 released this share of a whole cycle's measured heat, which includes the film's condensation: 72% for Al₂O₃. RPBE has no dispersion term, so can put a state that dispersion binds, as it does a large adsorbed molecule, far too high. The methods' agreement is therefore also counted without it."], "members": [{"member": "SiCl₄", "r²SCAN+rVV10": 0.53, "HSE06-D3(BJ)": 0.5, "rev-vdW-DF2": 0.42, "RPBE": 0.24, "ωB97M-V": 0.48}, {"member": "SiHCl₃", "r²SCAN+rVV10": 0.51, "HSE06-D3(BJ)": 0.5, "rev-vdW-DF2": 0.42, "RPBE": 0.1, "ωB97M-V": 0.45}, {"member": "SiH₂Cl₂", "r²SCAN+rVV10": 0.76, "HSE06-D3(BJ)": 0.76, "rev-vdW-DF2": 0.69, "RPBE": 0.41, "ωB97M-V": 0.71}, {"member": "Si₂Cl₆", "note": "Its own record lists a doubt.", "r²SCAN+rVV10": 0.68, "HSE06-D3(BJ)": 0.72, "rev-vdW-DF2": 0.63, "RPBE": -0.05, "ωB97M-V": 0.64}], "agreement": {"margin": 0.03, "all methods but RPBE": {"on_each_member's_sign": {"agree": 4, "disagree": 0}, "on_each_pair's_order": {"agree": 5, "disagree": 0, "too_close_to_tell": 1}}, "all methods": {"on_each_member's_sign": {"agree": 3, "disagree": 1}, "on_each_pair's_order": {"agree": 3, "disagree": 2, "too_close_to_tell": 1}}, "HSE06-D3(BJ) against r²SCAN+rVV10": {"on_each_member's_sign": {"agree": 4, "disagree": 0}, "on_each_pair's_order": {"agree": 5, "disagree": 0, "too_close_to_tell": 1}, "mean_difference": 0.0, "mean_absolute_difference_as_percent_of_the_mean_size": 3.2, "mean_absolute_difference_in_changes_between_members_as_percent_of_their_mean_size": 24.4}, "rev-vdW-DF2 against r²SCAN+rVV10": {"on_each_member's_sign": {"agree": 4, "disagree": 0}, "on_each_pair's_order": {"agree": 5, "disagree": 0, "too_close_to_tell": 1}, "mean_difference": -0.08, "mean_absolute_difference_as_percent_of_the_mean_size": 12.9, "mean_absolute_difference_in_changes_between_members_as_percent_of_their_mean_size": 22.2}, "ωB97M-V against r²SCAN+rVV10": {"on_each_member's_sign": {"agree": 4, "disagree": 0}, "on_each_pair's_order": {"agree": 5, "disagree": 0, "too_close_to_tell": 1}, "mean_difference": -0.05, "mean_absolute_difference_as_percent_of_the_mean_size": 8.1, "mean_absolute_difference_in_changes_between_members_as_percent_of_their_mean_size": 6.7}, "RPBE against r²SCAN+rVV10": {"on_each_member's_sign": {"agree": 3, "disagree": 1}, "on_each_pair's_order": {"agree": 3, "disagree": 2, "too_close_to_tell": 1}, "mean_difference": -0.445, "mean_absolute_difference_as_percent_of_the_mean_size": 71.8, "mean_absolute_difference_in_changes_between_members_as_percent_of_their_mean_size": 153.3}}}]}